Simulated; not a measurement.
{"conductor": "Ru (hcp)", "grain_boundary": "asymmetric 64° boundary (8 -9 1 12)/(3 2 -5 -18)", "guest": "C", "series": ["One C atom in each repeat of the asymmetric 64° boundary (8 -9 1 12)/(3 2 -5 -18) of Ru (hcp)"], "method_of_the_energies": "Plane-wave PAW DFT in our DFT code, at 0 K, without vibrations or spin–orbit coupling. The periodic cell has 288 atoms, and two boundaries about 16 Å apart, which an inversion makes alike. r²SCAN relaxed its atoms (to 0.015 eV/Å, on a coarser mesh, and without the program's test for saddles) and its third vector. The energies are single points on a mesh of 16 k-points in the whole zone, in a single layer along the normal, with a Gaussian smearing of 0.15 eV extrapolated to none, and with the search for lower electronic states on. Those in PBEsol and RPBE are on r²SCAN's structures, scaled evenly to each method's own bulk volume. The plane waves fade out smoothly around 540 eV in r²SCAN, 510 eV in PBEsol and 510 eV in RPBE. The segregation energy is the cost of moving the guest to the boundary from the perfect crystal, so a negative one favours the boundary. In the perfect crystal the guest has the lowest of 3 forms that r²SCAN relaxed, in holes that a learned potential proposed or in an atom's place. That cell is fixed, and has 144 sites and 66 k-points. Any of the host's atoms that are gained or lost count at the bulk's energy. The clean boundary has the same cutoffs and k-points.", "method_of_the_resistance": "Landauer transmission at zero bias between two semi-infinite perfect crystals, from plane-wave PAW DFT in our DFT code, in r²SCAN, PBEsol and LAK (the meta-GGA of Lebeda, Aschebrock and Kümmel), all on one structure. The junction's potential comes from a slab of 420 atoms, with about 15 Å or more of each crystal, k-points that span 38 Å or more, a Gaussian smearing of 0.1 eV and no search for lower electronic states. Each crystal's potential comes from a bulk run of its own. The plane waves fade out smoothly around 540 eV in r²SCAN, 510 eV in PBEsol and 570 eV in LAK. The conductance per area, G, is averaged over the electrons' energies at 300 K, with the atoms at rest, and is summed over 42 inequivalent k-points in r²SCAN, on a fixed mesh of 10×8. With G₁ and G₂ the perfect crystals' ballistic conductances, the specific resistance is 1/G − (1/G₁ + 1/G₂)/2, a formula that takes the arriving electrons' directions to be randomised. 1 fΩ m² is 10⁻¹⁵ Ω m². The junction is one boundary of the periodic cell, cut midway to the next on each side, and not relaxed again. The program's second, refined self-consistent run was left out.", "structure_found_by": "The clean boundary is the lowest that r²SCAN relaxed after a search on learned potentials. The learned potential PET-MAD relaxed one C atom in each of 186 of the boundary's holes, which gave 106 unlike sites that lie within 4 Å of its plane and beside a disturbed atom. This series takes that potential's three lowest, and others spread evenly over its ranks. This one was number 89 from the lowest, and r²SCAN relaxed it, with no annealing. The guests repeat with the cell.", "tests": "For three lone O and C atoms at such boundaries in Ru and Cu, finer meshes at the boundary changed the segregation energy by at most 0.025 eV (2.5%). A finer sum over k-points, with 15 Å of each crystal in place of 11, changed the added resistance by at most 3% of itself. Thicker grains weren't tested with a guest. Without one, grains about 1.7 times as thick changed the resistance by 7% in MoSi2, by 4% in Cu and by under 2% in seven other conductors. On 15 ordered grain boundaries in 11 conductors, 25 Å of each crystal in the slab changed the resistance by at most 0.5%. As a second code, SIESTA with TBtrans repeated 21 of our smaller general boundaries and faults in PBEsol, on the same structures and by the same formula. Of those, 9 had guests, and all were drawn at random. Our DFT code's whole resistance differed from SIESTA's by a median 0.9%, and by at most 19%.", "lab_check": "We found no usable measurement of what a known amount of an impurity adds to a boundary's resistance. On elemental metals' clean boundaries this method missed its lab check, as in earlier studies, since real polycrystals resisted up to several times as much. These energies haven't been compared with measurements.", "geometry": {"chosen": "At random, from the boundaries with unlike planes on the two sides that fit a small periodic cell, are turned by over 15° and lie over 10° from a symmetric one. It stands for a general boundary, but isn't a draw from a real film's.", "lower grain": {"plane": "(8 -9 1 12)", "along_x": "[-2 -5 7 -3]"}, "upper grain": {"plane": "(3 2 -5 -18)", "along_x": "[-5 -2 7 -3]"}, "disorientation_deg": 64, "that_smallest_equivalent_rotation's_axis_from_the_boundary's_normal_deg": 71, "largest_strain_of_either_grain_in_the_plane_percent": 0.09, "r²SCAN_lattice_constants_A": [2.704, 2.704, 4.262]}, "guests_per_nm2": 0.8, "segregation_energy_eV": {"r²SCAN": 0.34, "PBEsol": 0.46, "RPBE": 0.37}, "resistance": {"r²SCAN": {"specific_resistance_fOhm_m2": 0.753, "conductance_per_fOhm_m2": 0.7509, "perfect_crystal's_ballistic_conductance_per_fOhm_m2": {"lower grain": 1.69, "upper grain": 1.76}, "percent_of_channels_reflected": {"lower grain": 55.6, "upper grain": 57.4}, "percent_that_must_reflect_for_want_of_a_channel_at_the_same_wavevector_of_this_cell": {"lower grain": 2.0, "upper grain": 6.0}, "change_in_the_resistance_on_every_other_k_point_percent": 0.2}, "PBEsol": {"specific_resistance_fOhm_m2": 0.753, "conductance_per_fOhm_m2": 0.749, "perfect_crystal's_ballistic_conductance_per_fOhm_m2": {"lower grain": 1.68, "upper grain": 1.75}, "percent_of_channels_reflected": {"lower grain": 55.5, "upper grain": 57.3}, "percent_that_must_reflect_for_want_of_a_channel_at_the_same_wavevector_of_this_cell": {"lower grain": 2.0, "upper grain": 6.0}, "change_in_the_resistance_on_every_other_k_point_percent": 0.2}, "LAK": {"specific_resistance_fOhm_m2": 0.759, "conductance_per_fOhm_m2": 0.7482, "perfect_crystal's_ballistic_conductance_per_fOhm_m2": {"lower grain": 1.7, "upper grain": 1.77}, "percent_of_channels_reflected": {"lower grain": 55.9, "upper grain": 57.7}, "percent_that_must_reflect_for_want_of_a_channel_at_the_same_wavevector_of_this_cell": {"lower grain": 2.0, "upper grain": 6.0}, "change_in_the_resistance_on_every_other_k_point_percent": 0.1}}, "its_range_across_methods_as_percent_of_their_mean": 0.9, "resistivity_that_one_such_boundary_across_a_line_every_10_nm_would_add_uOhm_cm": {"r²SCAN": 7.53, "PBEsol": 7.53, "LAK": 7.59}, "the_clean_boundary": {"r²SCAN_energy_J_m2": 2.11, "specific_resistance_fOhm_m2": {"r²SCAN": 0.692, "PBEsol": 0.692, "LAK": 0.699}}, "added_resistance": {"fOhm_m2": {"r²SCAN": 0.061, "PBEsol": 0.061, "LAK": 0.061}, "as_percent_of_the_clean": {"r²SCAN": 8.8, "PBEsol": 8.8, "LAK": 8.7}, "agreement": "Every method has the resistance rise.", "fOhm_m2_on_every_other_k_point": {"r²SCAN": 0.061, "PBEsol": 0.061, "LAK": 0.062}}, "the_boundary": {"about": "In r²SCAN, against the perfect crystal with as many atoms. An atom is disturbed if its dozen or so nearest neighbours lie, as a root mean square, over 0.26 Å from their places on either side. Those counts, the distances and the holes are of the host's atoms alone. A guest's neighbours reach to 1.25 times its shortest bond to another element, allowing for the atoms' sizes.", "guests": [{"height_over_the_boundary's_plane_A": 3.2, "neighbours_A": [["Ru", 1.84], ["Ru", 1.9], ["Ru", 1.92], ["Ru", 2.02]], "Voronoi_volume_A3": 9.7, "Bader_charge_e": -0.68}], "the_guest_in_the_bulk": {"sort": "an added atom", "neighbours_A": [["Ru", 2.0], ["Ru", 2.0], ["Ru", 2.0], ["Ru", 2.0], ["Ru", 2.0], ["Ru", 2.0]], "Voronoi_volume_A3": 8.0, "Bader_charge_e": -0.9}, "farthest_that_a_host_atom_moved_A": 0.68, "with_the_guests": {"repeat's_area_A2": 124.5, "excess_volume_A3_per_A2": 0.34, "disturbed_atoms_per_nm2": 37.8, "thickness_of_their_layer_A": 7.6, "change_in_pairs_within_3.24_A_per_nm2": {"Ru–Ru": -20.1}, "shortest_distances_A": {"Ru–Ru": {"here": 2.33, "in_the_bulk": 2.64}}, "roomiest_hole's_distance_to_its_atoms_A": {"here": 2.22, "in_the_bulk": 1.89}}, "clean": {"repeat's_area_A2": 124.5, "excess_volume_A3_per_A2": 0.28, "disturbed_atoms_per_nm2": 32.9, "thickness_of_their_layer_A": 5.3, "change_in_pairs_within_3.24_A_per_nm2": {"Ru–Ru": -15.3}, "shortest_distances_A": {"Ru–Ru": {"here": 2.32, "in_the_bulk": 2.64}}, "roomiest_hole's_distance_to_its_atoms_A": {"here": 2.22, "in_the_bulk": 1.89}}}, "structure": {"repeat_in_the_plane_A": [[10.6408, 0.0, 0.0], [1.3638, 11.6981, 0.0]], "lower_crystal": {"fills_the_heights_below_A": 0.0, "vectors_A": [[-10.6408, 0.0, 0.0], [-1.3638, -11.6981, 0.0], [2.4041, -1.2175, 0.2169]], "atoms_A": [["Ru", 1.792, 7.584, -2.567], ["Ru", 1.282, 7.027, -0.036]]}, "atoms_between_A": [["Ru", 10.722, 4.663, 0.043], ["Ru", 3.679, 5.82, 0.175], ["Ru", 2.486, 3.446, 0.224], ["Ru", 6.1, 4.584, 0.382], ["Ru", 4.889, 2.224, 0.464], ["Ru", 8.492, 3.365, 0.632], ["Ru", 7.293, 1.015, 0.703], ["Ru", 10.874, 2.145, 0.827], ["Ru", 11.052, 11.497, 0.895], ["Ru", 2.668, 0.931, 1.059], ["Ru", 2.844, 10.299, 1.139], ["Ru", 6.422, 11.426, 1.269], ["Ru", 5.228, 9.065, 1.338], ["Ru", 8.84, 10.203, 1.489], ["Ru", 7.625, 7.864, 1.583], ["Ru", 11.238, 9.011, 1.685], ["Ru", 10.035, 6.624, 1.771], ["Ru", 3.01, 7.772, 1.885], ["Ru", 1.801, 5.423, 1.98], ["Ru", 4.219, 4.186, 2.106], ["Ru", 5.405, 6.552, 2.142], ["Ru", 7.785, 5.33, 2.338], ["Ru", 6.604, 2.958, 2.441], ["Ru", 10.215, 4.099, 2.572], ["Ru", 9.019, 1.739, 2.661], ["Ru", 1.953, 2.904, 2.754], ["Ru", 0.764, 0.55, 2.835], ["Ru", 4.427, 1.65, 3.036], ["Ru", 4.554, 11.029, 3.118], ["Ru", 6.95, 9.817, 3.318], ["Ru", 6.775, 0.469, 3.326], ["Ru", 10.554, 10.895, 3.447], ["Ru", 9.346, 8.585, 3.507], ["Ru", 1.134, 7.402, 3.628], ["Ru", 2.32, 9.729, 3.755], ["Ru", 4.705, 8.519, 3.852], ["Ru", 3.504, 6.186, 3.954], ["Ru", 7.142, 7.248, 4.121], ["Ru", 5.952, 4.906, 4.174], ["Ru", 9.496, 6.136, 4.257], ["Ru", 8.32, 3.724, 4.339], ["Ru", 3.661, 3.714, 4.491], ["Ru", 1.335, 4.85, 4.538], ["Ru", 2.479, 1.265, 4.689], ["Ru", 10.75, 2.557, 4.693], ["Ru", 6.126, 2.407, 5.032], ["Ru", 8.552, 1.08, 5.151], ["Ru", 4.86, 0.123, 5.26], ["Ru", 8.656, 10.497, 5.325], ["Ru", 0.268, 0.07, 5.358], ["Ru", 11.05, 9.42, 5.596], ["Ru", 3.989, 10.409, 5.69], ["Ru", 6.374, 9.205, 5.718], ["Ru", 2.907, 8.067, 5.765], ["Ru", 5.248, 6.858, 5.815], ["Ru", 11.278, 6.947, 6.01], ["Ru", 8.945, 7.984, 6.064], ["Ru", 9.998, 4.596, 6.152], ["Ru", 7.356, 5.296, 6.376], ["Ru", 3.092, 5.368, 6.469], ["Ru", 3.921, 2.618, 6.54], ["Ru", 8.381, 2.825, 6.795], ["Ru", 1.434, 3.331, 7.075], ["Ru", 2.159, 0.791, 7.098], ["Ru", 6.785, 0.569, 7.155], ["Ru", 1.883, 10.415, 7.535], ["Ru", 7.013, 7.591, 7.586], ["Ru", 6.108, 3.164, 7.654], ["Ru", 4.552, 8.516, 7.806], ["Ru", 10.418, 1.261, 7.841], ["Ru", 6.491, 10.336, 7.881], ["Ru", 0.813, 5.724, 7.989], ["Ru", 5.415, 5.671, 8.101], ["Ru", 10.71, 8.497, 8.131], ["Ru", 4.493, 1.048, 8.364], ["Ru", 10.096, 10.996, 8.525], ["Ru", 9.798, 3.871, 8.569], ["Ru", 2.98, 6.669, 8.618], ["Ru", 3.626, 3.801, 8.73], ["Ru", 9.068, 6.436, 8.752], ["Ru", 4.1, 10.78, 8.925], ["Ru", 7.988, 1.915, 9.121], ["Ru", 8.401, 9.053, 9.234], ["Ru", 1.972, 1.723, 9.399], ["Ru", 7.367, 4.517, 9.482], ["Ru", 2.347, 8.87, 9.564], ["Ru", 7.731, 11.619, 9.712], ["Ru", 1.332, 4.157, 9.922], ["Ru", 1.633, 11.421, 9.946], ["Ru", 6.638, 7.052, 10.009], ["Ru", 5.595, 2.51, 10.178], ["Ru", 11.271, 6.853, 10.229], ["C", 3.526, 5.999, 10.246], ["Ru", 5.955, 9.596, 10.343], ["Ru", 10.261, 2.242, 10.48], ["Ru", 10.607, 9.414, 10.605], ["Ru", 5.069, 4.979, 10.674], ["Ru", 3.887, 0.516, 10.807], ["Ru", 9.556, 4.864, 10.893], ["Ru", 4.274, 7.695, 11.042], ["Ru", 8.543, 0.252, 11.068], ["Ru", 8.88, 7.414, 11.266], ["Ru", 3.229, 3.064, 11.272], ["Ru", 3.543, 10.228, 11.426], ["Ru", 7.835, 2.866, 11.545], ["Ru", 8.176, 9.984, 11.716], ["Ru", 2.463, 5.616, 11.799], ["Ru", 1.502, 1.092, 11.913], ["Ru", 7.208, 5.435, 12.006], ["Ru", 1.823, 8.263, 12.099], ["Ru", 6.136, 0.861, 12.179], ["Ru", 0.789, 3.659, 12.378], ["Ru", 6.47, 8.016, 12.401], ["Ru", 11.793, 10.81, 12.534], ["Ru", 5.452, 3.417, 12.669], ["Ru", 10.754, 6.275, 12.765], ["Ru", 5.782, 10.575, 12.819], ["Ru", 9.719, 1.679, 12.982], ["Ru", 4.766, 6.026, 13.104], ["Ru", 10.07, 8.829, 13.171], ["Ru", 3.732, 1.454, 13.291], ["Ru", 9.054, 4.268, 13.428], ["Ru", 4.06, 8.597, 13.487], ["Ru", 9.378, 11.398, 13.61], ["Ru", 3.046, 4.019, 13.744], ["Ru", 8.363, 6.861, 13.869], ["Ru", 3.375, 11.169, 13.919], ["Ru", 7.337, 2.272, 14.075], ["Ru", 2.347, 6.642, 14.179], ["Ru", 7.668, 9.421, 14.276], ["Ru", 1.322, 2.042, 14.373], ["Ru", 6.644, 4.869, 14.516], ["Ru", 1.658, 9.192, 14.572], ["Ru", 5.614, 0.294, 14.706], ["Ru", 0.639, 4.644, 14.81], ["Ru", 5.953, 7.443, 14.949], ["Ru", 10.243, 0.06, 14.998], ["Ru", 4.928, 2.871, 15.184], ["Ru", 10.584, 7.215, 15.235], ["Ru", 5.264, 10.009, 15.37], ["Ru", 9.564, 2.649, 15.439], ["Ru", 4.228, 5.46, 15.612], ["Ru", 9.886, 9.775, 15.646], ["Ru", 3.203, 0.884, 15.807]], "upper_crystal": {"fills_the_heights_above_A": 15.845, "vectors_A": [[-10.6408, 0.0, 0.0], [-1.3638, -11.6981, 0.0], [-1.0267, -4.5604, 0.2167]], "atoms_A": [["Ru", 3.208, 0.893, 15.809], ["Ru", 2.012, -0.527, 13.931]]}}, "run_times": ["relaxations of the guest in the boundary's holes, on the learned potential PET-MAD (288 atoms): 1,376 s on 32 vCPUs (AMD EPYC).", "r²SCAN relaxation of the boundary with its guest, in our DFT code (288 atoms): 24 s on one H200.", "r²SCAN single points of the grains' perfect crystals, in our DFT code, 2 runs (2 atoms): 10 to 17 s each on one H200.", "r²SCAN relaxation of the clean boundary, in our DFT code (286 atoms): 11 s on one H200.", "relaxations of the guest in the perfect crystal's holes, on the learned potential PET-MAD (145 atoms): 63 s on 16 vCPUs (Intel Xeon).", "r²SCAN relaxation of the guest in the perfect crystal, in our DFT code, 3 runs (144 to 145 atoms): 190 to 307 s each on 16 vCPUs (AMD EPYC).", "r²SCAN single point of the perfect supercell, in our DFT code (144 atoms): 56 s on 16 vCPUs (AMD EPYC).", "r²SCAN single point of the guest in the perfect crystal, in our DFT code (145 atoms): 96 s on one H200.", "r²SCAN single point of the perfect supercell, in our DFT code (144 atoms): 72 s on one H200.", "PBEsol relaxation of the bulk, in our DFT code (2 atoms): 8 s on 16 vCPUs (AMD EPYC).", "PBEsol single point of the guest in the perfect crystal, in our DFT code (145 atoms): 54 s on one H200.", "PBEsol single point of the perfect supercell, in our DFT code (144 atoms): 40 s on one H200.", "RPBE relaxation of the bulk, in our DFT code (2 atoms): 9 s on 16 vCPUs (AMD EPYC).", "RPBE single point of the guest in the perfect crystal, in our DFT code (145 atoms): 67 s on one H200.", "RPBE single point of the perfect supercell, in our DFT code (144 atoms): 44 s on one H200.", "r²SCAN single point of the bicrystal with its guests, in our DFT code (288 atoms): 118 s on one H200.", "PBEsol single point of the bicrystal with its guests, in our DFT code (288 atoms): 64 s on one H200.", "PBEsol single points of the grains' perfect crystals, in our DFT code (2 atoms): 16 s on one H200.", "RPBE single point of the bicrystal with its guests, in our DFT code (288 atoms): 59 s on one H200.", "RPBE single points of the grains' perfect crystals, in our DFT code (2 atoms): 11 s on one H200.", "r²SCAN single point of the bicrystal, in our DFT code (286 atoms): 116 s on one H200.", "PBEsol single point of the bicrystal, in our DFT code (286 atoms): 81 s on one H200.", "RPBE single point of the bicrystal, in our DFT code (286 atoms): 64 s on one H200.", "r²SCAN transmission in our DFT code (420 atoms): 777 s on one H100.", "PBEsol transmission in our DFT code, 2 runs (419 to 420 atoms): 388 to 397 s each on one H200.", "LAK transmission in our DFT code, 2 runs (419 to 420 atoms): 487 to 515 s each on one H200.", "r²SCAN transmission in our DFT code (419 atoms): 437 s on one H200.", "r²SCAN relaxation of the boundary with its guests taken out again, in our DFT code (286 atoms): 26 s on one H200."]}